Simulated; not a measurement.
{"formula": "Ca4RuO6", "space_group": "R-3c", "property": "Bader charges", "method": {"name": "r²SCAN, with Bader's analysis of the density", "program": "our DFT code", "known_error": "In our tests on over 100 crystals, our DFT code's and VASP's mean charges of an element differed by 0.01 e in the median, and by about 0.3 e at most, in perchlorates, where our DFT code's match a calculation with all the electrons."}, "notes": ["Sites are numbered by element in the order of the structure's list, and are given only where an element's atoms differ by 0.05 e or more.", "A Bader charge is not an oxidation state: in a salt it's usually smaller, and in an alloy it also counts how the atoms share the space.", "Our own script averages the atoms' charges, and gives any maximum of the density on a bond between two like atoms of a non-metal or metalloid to those atoms.", "The remaining notes are on the crystal's structure and ground state.", "r²SCAN can choose the wrong magnetic order, or give one to a crystal that really has none."], "caution": "The crystal's structure or ground state is in some doubt; see the notes after the results.", "structure": {"cell": {"a": 9.36, "c": 11.048}, "sites": [["Ca", "6a", 0, 0, 0.25], ["Ca", "18e", 0.3591, 0, 0.25], ["Ru", "6b", 0, 0, 0], ["O", "36f", 0.0331, 0.1915, 0.397]], "relaxed_in": "r²SCAN", "starting_structure": "a calculated one from the Alexandria database"}, "values": {"mean_charges_e": {"Ca": 1.56, "Ru": 1.71, "O": -1.32}, "charges_of_unlike_sites_e": {"Ca1": 1.48, "Ca2": 1.58}, "mean_basin_volumes_Å3": {"Ca": 11.7, "Ru": 10.2, "O": 13.8}}, "ground_state": {"method": "r²SCAN", "program": "our DFT code", "energy_above_hull_meV_per_atom": 15, "magnetic_order": "antiferromagnetic"}, "notes_on_the_results": {"notes": ["The remaining notes are on the crystal's structure and ground state.", "Without a U, the gap in r²SCAN of a compound with moments on an open d shell can be several times too narrow.", "The ground state leaves out spin–orbit coupling, which is strong on Ru, and can change or remove the moments, and with them the order and any gap."]}, "run_times": {"this_property": ["Our DFT code, r²SCAN single point with Bader charges (22 atoms, 128 k-points, spin-polarised): 10 s on 16 vCPUs (AMD EPYC)."]}}